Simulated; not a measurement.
{"formula": "Ba8Bi10O27", "space_group": "R-3", "property": "Bader charges", "method": {"name": "r²SCAN, with Bader's analysis of the density", "program": "our DFT code", "known_error": "In our tests on over 100 crystals, our DFT code's and VASP's mean charges of an element differed by 0.01 e in the median, and by about 0.3 e at most, in perchlorates, where our DFT code's match a calculation with all the electrons."}, "notes": ["Sites are numbered by element in the order of the structure's list, and are given only where an element's atoms differ by 0.05 e or more.", "A Bader charge is not an oxidation state: in a salt it's usually smaller, and in an alloy it also counts how the atoms share the space.", "Our own script averages the atoms' charges, and gives any maximum of the density on a bond between two like atoms of a non-metal or metalloid to those atoms.", "Electrons between the atoms, as in an electride, count as an atom's unless the density has a maximum there.", "The values leave out spin–orbit coupling."], "caution": "The crystal's structure or ground state is in some doubt; see the notes after the results.", "structure": {"cell": {"a": 10.747, "c": 22.489}, "sites": [["Ba", "6c", 0, 0, 0.1622], ["Ba", "18f", 0.0036, 0.341, 0.6074], ["Bi", "3a", 0, 0, 0], ["Bi", "3b", 0, 0, 0.5], ["Bi", "6c", 0, 0, 0.3418], ["Bi", "18f", 0.0006, 0.3311, 0.4443], ["O", "9d", 0.5, 0, 0.5], ["O", "18f", 0.0444, 0.8784, 0.5863], ["O", "18f", 0.0126, 0.8136, 0.2928], ["O", "18f", -0.0266, 0.4957, 0.1577], ["O", "18f", 0.0178, 0.1701, 0.0565]], "relaxed_in": "r²SCAN", "starting_structure": "a calculated one from the Materials Project"}, "values": {"mean_charges_e": {"Ba": 1.6, "Bi": 2.14, "O": -1.27}, "charges_of_unlike_sites_e": {"Bi1": 2.34, "Bi2": 1.92, "Bi3": 1.95, "Bi4": 2.21, "O1": -1.26, "O2": -1.24, "O3": -1.3, "O4": -1.27, "O5": -1.27}, "mean_basin_volumes_Å3": {"Ba": 24.4, "Bi": 15.5, "O": 14.8}}, "ground_state": {"method": "r²SCAN", "program": "our DFT code", "energy_above_hull_meV_per_atom": 78, "magnetic_order": "none"}, "notes_on_the_results": {"notes": ["The remaining notes are on the crystal's structure and ground state.", "The crystal's relaxation moved far from the starting structure.", "The ground state's bands, in r²SCAN, touch or overlap only slightly, and that functional can close a real gap."]}, "run_times": {"this_property": ["Our DFT code, r²SCAN single point with Bader charges (45 atoms, 5×5×5 k-mesh): 26 s on 16 vCPUs (AMD EPYC)."]}}